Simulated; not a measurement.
{"material": "amorphous Hf₅₅Zr₂₉Si₁₆ oxide", "nominal_atomic_percent": {"Hf": 18.33, "O": 66.67, "Si": 5.33, "Zr": 9.67}, "how_its_cells_were_made": "The learned potential PET-MAD-S 1.6 cooled 6 melts of about 100 atoms (starting temperature 4200 to 4500 K) at 93 to 99 K/ps, with its pressure corrected to DFT's, to 45% of their starting temperature, and then to 300 K in a few ps. VASP, in r²SCAN+rVV10 without spin, then relaxed each glass's atoms and volume at 0 K. Springs kept the hot anions from pairing. So fast a quench leaves more disorder than a real glass has, and the composition may really crystallise or unmix.", "cell": "Number 1 of 6. One cell's values scatter about the glass's.", "atoms_in_the_cell": {"Hf": 18, "O": 66, "Si": 5, "Zr": 10}, "structure": {"method": "A learned potential's quench, last relaxed in r²SCAN+rVV10 by our DFT code.", "cubic_cell_side_angstrom": 10.546, "positions_angstrom": {"Hf": [[7.75, 8.54, 4.2], [6.68, 5.95, 8.59], [4.72, 1.22, 6.26], [4.65, 9.26, 3.43], [0.46, 2.68, 6.71], [8.11, 2.23, 4.55], [3.56, 6.06, 3.25], [5.27, 4.4, 5.93], [9.75, 3.47, 1.65], [7.96, 0.59, 1.73], [10.28, 0.06, 9.01], [7.55, 10.16, 7.01], [7.89, 2.94, 7.82], [9.96, 7.65, 7.31], [2.9, 3.63, 1.17], [4.8, 0.1, 10.04], [4.72, 7.89, 6.57], [0.88, 6.25, 0.48]], "O": [[2.43, 7.24, 9.71], [2.67, 5.71, 1.3], [1.05, 1.46, 8.35], [4.26, 0.51, 4.31], [0.23, 5.32, 2.24], [1.4, 10.12, 2.8], [7.98, 4.43, 9.39], [8.71, 6.63, 4.1], [3.3, 1.77, 10.48], [10.49, 6.27, 6.07], [5.64, 5.36, 10.26], [6.53, 9.93, 2.96], [7.46, 7.43, 2.1], [1.02, 2.67, 1.18], [0.5, 6.04, 8.84], [8.0, 9.47, 0.4], [9.88, 3.66, 8.18], [5.92, 7.96, 4.63], [6.92, 4.62, 7.08], [0.89, 8.97, 8.38], [10.15, 4.73, 10.55], [5.64, 9.88, 6.33], [1.71, 6.79, 4.07], [9.09, 9.26, 2.64], [9.14, 3.92, 3.6], [8.89, 1.04, 7.87], [4.32, 5.96, 5.14], [4.12, 10.41, 1.71], [2.68, 9.84, 10.15], [8.49, 2.2, 0.57], [4.71, 6.03, 7.65], [4.52, 3.21, 7.32], [1.87, 4.01, 7.43], [4.16, 7.76, 2.19], [0.04, 0.21, 0.34], [4.52, 2.86, 4.74], [3.68, 8.82, 8.01], [5.52, 8.73, 10.38], [2.36, 7.09, 6.71], [8.46, 8.45, 6.13], [9.42, 1.41, 2.95], [6.82, 4.02, 4.62], [10.05, 7.65, 0.77], [2.88, 1.9, 2.53], [2.91, 4.24, 9.71], [5.51, 5.68, 2.59], [6.46, 7.94, 7.95], [8.39, 0.06, 4.97], [6.11, 1.11, 0.76], [6.39, 2.5, 9.07], [0.64, 8.84, 5.46], [7.87, 4.55, 1.47], [6.93, 2.01, 2.92], [9.13, 2.98, 6.04], [8.78, 6.26, 8.18], [2.85, 4.23, 3.22], [4.22, 0.84, 8.23], [4.89, 3.31, 1.45], [8.74, 9.08, 8.57], [7.43, 7.26, 10.15], [3.36, 8.58, 4.98], [0.63, 1.34, 5.05], [2.68, 1.78, 6.34], [1.03, 3.84, 5.04], [6.79, 1.72, 6.3], [6.6, 10.3, 8.9]], "Si": [[1.92, 7.84, 5.32], [7.09, 8.79, 9.47], [9.6, 5.04, 9.01], [8.68, 8.27, 1.32], [2.42, 8.72, 9.01]], "Zr": [[4.98, 1.57, 2.57], [5.71, 6.95, 0.94], [2.49, 2.54, 4.42], [7.43, 5.3, 3.23], [10.51, 10.37, 4.08], [2.61, 5.65, 8.22], [1.9, 0.58, 1.15], [10.53, 5.42, 4.29], [6.64, 3.31, 0.27], [2.98, 2.45, 8.49]]}}, "density": {"method": "The volume that VASP's r²SCAN+rVV10 gave after the learned potential's quench.", "known_error": "It was 4% from the measured density (root mean square) in 45 oxide glasses and dense films.", "g_per_cm3": 7.53}, "thermal_conductivity": {"method": "Calculated by the harmonic theory of Allen and Feldman, in r²SCAN+rVV10 without spin, by our plane-wave PAW DFT code. That relaxed the cell's atoms again at its volume, to 0.003 eV/Å, and found its force constants by perturbation theory, at 500 eV and Γ. They were interpolated to 4×4×4 wavevectors, with the long-ranged forces of the Born charges. A mode's diffusivity sums its couplings to the others by the heat flux, and we gave that sum's delta function a Gaussian's standard deviation of 1.2 meV, which is four spacings of the lower half of the modes. The modes have Bose–Einstein statistics, and the structure is frozen at every temperature. Anharmonicity, the long free paths of sound waves, any electrons' heat and a film's interfaces are left out.", "known_error": "It usually reads low, and it failed its check on films. For about 55 bulk oxide glasses at room temperature, it gave a median 0.8 of the measured value, and 0.65 to 1.1 for eight in ten. About a quarter of those were measured as diffusivities, which we multiplied by our own heat capacities. For 19 oxide and nitride films the median was 0.8 too, but that range was 0.5 to 1.6, and it predicted the changes between one laboratory's films no better than assuming none. In–Zn and In–Ga–Zn oxides read 0.45 to 0.75, and no oxide of Hf or Zr could be checked. Other temperatures are nearly unchecked, and the cold values can be much lower still, as Si₃N₄'s was at 100 K.", "at_300_k_w_per_m_k": 0.876, "along_x_y_and_z_at_300_k_w_per_m_k": [0.84, 0.863, 0.923], "by_temperature_w_per_m_k": {"100 K": 0.404, "150 K": 0.578, "200 K": 0.71, "250 K": 0.806, "300 K": 0.876, "400 K": 0.963, "500 K": 1.01, "600 K": 1.04}}, "dielectric_response": {"method": "Perturbation theory in r²SCAN+rVV10 by our DFT code, on a shifted 2×2×2 mesh, with the ions' part from the harmonic modes at Γ. One soft mode can dominate that part in a cell.", "known_error": "These weren't themselves checked against measurements. In 356 oxide cells both constants were a median 2% above those of a method in VASP, whose static constant erred by about 25% against measured oxides. That one was 1.6 to 1.8 times too high for five of nine films with much La or Zr, and only 0.4 to 0.6 of the four highest measured constants, those of Nb₂O₅, SrTa₂O₆, LaLuO₃ and a bismuth borate.", "electronic_dielectric_constant": 4.32, "static_dielectric_constant": 19.2, "mean_born_charges_e": {"Hf": 5.01, "O": -2.42, "Si": 3.81, "Zr": 5.04}}, "run_times": ["r²SCAN+rVV10 relaxation, perturbation theory with a field and Allen–Feldman sums in our DFT code (99 atoms): 670 s on 16 vCPUs (AMD EPYC)."]}